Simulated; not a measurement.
{"formula": "LiSr4Si4N8F", "space_group": "P4nc", "property": "second-order optical susceptibility", "method": {"name": "r²SCAN perturbation theory to third order, for the electrons at low frequency with the ions held", "program": "The DFT code, with our own scripts for the figures over directions", "known_error": "In our tests on 17 crystals with gaps over 1.5 eV in r²SCAN, a main entry was typically 15% from the one measured with infrared light and at worst 3 times it, in NaNO₂, and small entries were far rougher."}, "notes": ["The response has local fields but no excitons, and keeps r²SCAN's own gap, which is about 2.7 eV on its k-mesh, though a mesh can miss the band edges.", "d is half of χ⁽²⁾, in Voigt's notation with x, y and z along a, b and c. Symmetry, and Kleinman's at low frequency, gives the entries that aren't listed, and all change sign in the inverted crystal.", "A powder's d is Kurtz and Perry's root mean square over orientations, which ignores phase matching. The largest d is a size, without its sign.", "Miller's ratio is the powder's d over the cube of the mean linear susceptibility.", "The remaining notes are on the crystal's structure and ground state.", "The gap in r²SCAN is typically 20 to 30% too narrow, by our tests."], "structure": {"cell": {"a": 9.319, "c": 5.5}, "sites": [["Li", "2a", 0, 0, -0.0009], ["Sr", "8c", 0.0561, 0.2667, 0.4102], ["Si", "8c", 0.1196, 0.7702, 0.9077], ["N", "8c", 0.0644, 0.2085, 0.9142], ["N", "8c", 0.1729, 0.675, 0.6568], ["F", "2a", 0, 0, 0.371]], "relaxed_in": "r²SCAN", "starting_structure": "a calculated one from the Materials Cloud three-dimensional crystals database, as copied in the data set Massive Atomic Diversity"}, "values": {"powder_d_pm_per_V": 0.28, "largest_d_with_pump_and_harmonic_polarised_alike_pm_per_V": 0.3, "light_polarised_for_that_d": "at θ = 59° from z, at any φ", "d_pm_per_V": {"d31": 0.3, "d33": -0.26}, "refractive_indices_for_light_polarised": {"across c": 2.049, "along c": 2.061}, "miller_ratio_pm_per_V": 0.008}, "ground_state": {"method": "r²SCAN", "program": "dft", "energy_above_hull_meV_per_atom": 0, "magnetic_order": "none"}, "run_times": {"this_property": ["r²SCAN DFPT Raman tensors and χ⁽²⁾ with their ground state (36 atoms, 36 k-points, further k-points of its own for the field's response): 3.1 min on 16 vCPUs (AMD EPYC)."]}}